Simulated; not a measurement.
{"formula": "La4SiSb2", "space_group": "I-42d", "property": "relaxed structure and formation energy", "method": {"name": "r²SCAN+rVV10", "program": "dft"}, "notes": ["A learned potential took the relaxation's first steps, and DFT finished it. No distortion of lower symmetry was looked for, except any that an order of spins or orbitals brings, so the crystal may be unstable against one.", "The values with spin–orbit coupling rest on a further run, with no atom moved and the spins started along c. All the others leave it out.", "The hull is built from a list of measured and predicted phases of these elements, in the same method. Most of those were relaxed by a learned potential and then loosely by DFT, which in a few left the potential's cell as it was.", "The states at the Fermi level are averaged over about 0.1 eV.", "The formation energy is relative to double hcp La, diamond Si and rhombohedral Sb.", "Our list of phases has no other structure of this formula, so none was compared."], "caution": "Some of these results are doubtful; see the notes after them.", "structure": {"cell": {"a": 9.505, "c": 9.678}, "sites": [["La", "16e", 0.069, 0.1913, 0.2966], ["Si", "4a", 0, 0, 0], ["Sb", "8d", 0.3842, 0.25, 0.125]], "relaxed_in": "r²SCAN+rVV10", "before_relaxation": {"source": "a guess, made by putting other elements into another crystal's structure, and relaxing or resizing it with learned potentials", "space_group": "I-42d", "cell": {"a": 9.53, "c": 9.632}, "sites": [["La", "16e", 0.0688, 0.189, 0.2969], ["Si", "4a", 0, 0, 0], ["Sb", "8d", 0.3794, 0.25, 0.125]]}}, "values": {"formation_energy_eV_per_atom": -1.149, "energy_above_hull_meV_per_atom": 7, "cohesive_energy_eV_per_atom": 5.05, "band_gap_eV": 0.0, "states_at_fermi_level_per_eV_per_atom": 0.93, "unenhanced_sommerfeld_coefficient_mJ_per_K2_per_mol_of_atoms": 2.2, "density_g_per_cm3": 6.28, "volume_Å3_per_atom": 31.23, "magnetic_order": "ferromagnetic", "kind_of_order_is_decided_in_this_method": false, "net_moment_μB_per_formula_unit": 1.13, "formation_energy_with_spin_orbit_eV_per_atom": -1.152, "band_gap_with_spin_orbit_eV": 0.0, "states_at_fermi_level_with_spin_orbit_per_eV_per_atom": 0.93, "dimensions_of_bonding": 3, "is_polar": false, "nearest_neighbours_Å": {"La–Si": 3.04, "La–Sb": 3.21}, "neighbours": {"La": "2 Si at 3.04 and 3.46 Å, 4 Sb (1 at 3.21, 1 at 3.26 and 2 at 3.47 Å) and 3 La (1 at 3.50, 1 at 3.76 and 1 at 3.87 Å)", "Si": "8 La (4 at 3.04 and 4 at 3.46 Å)", "Sb": "8 La (2 at 3.21, 2 at 3.26 and 4 at 3.47 Å)"}, "lowest_mixture_of_other_formulas": [{"formula": "La5SiSb2", "space_group": "Pnma", "share_of_atoms": 0.457, "formation_energy_eV_per_atom": -1.056, "structure_is_by_analogy": true}, {"formula": "LaSb", "space_group": "Fm-3m", "share_of_atoms": 0.343, "formation_energy_eV_per_atom": -1.52, "structure_is_from": "the Materials Project"}, {"formula": "La4Si3", "space_group": "I-43d", "share_of_atoms": 0.2, "formation_energy_eV_per_atom": -0.764, "structure_is_by_analogy": true}], "energy_above_that_mixture_meV_per_atom": 7}, "notes_on_the_results": {"notes": ["The relaxed crystal is itself among the listed phases, one built by analogy with a form of La₄SnSb₂.", "The magnetic order is undecided, since the lowest states are too close to rank with confidence. DFT often gives a metal weak moments that the real one lacks, so this one's may not be real."], "on_the_method": {"known_error": "On compounds with a large volume per atom in our tests, it missed measured formation enthalpies by 0.06 eV per atom and volumes by 1.7% on average. Its competing phases and elements may have used any of our builds. Put on one zero, their energies agreed within 0.13 meV per atom in nine of ten, but about one magnetic run in fifty ended in another state."}}, "run_times": {"relaxation_and_ground_state": ["The learned potential PET-MAD, first guess at the structure, which DFT may not use (14 atoms): 19 s on 4 vCPUs (AMD EPYC).", "r²SCAN+rVV10 single point, 2 runs (14 atoms): 24 s (5×5×5 k-mesh, light settings) and 33 s (3×3×3 k-mesh, spin-polarised) on 4 vCPUs (AMD EPYC).", "r²SCAN+rVV10 single point, 8 runs (14 atoms): from 14 s (6×6×6 k-mesh) to 45 s (6×6×6 k-mesh, spin-polarised) on 16 vCPUs (AMD EPYC), summing to 3.9 min.", "r²SCAN+rVV10 relaxation (14 atoms, 5×5×5 k-mesh, spin-polarised, 4 steps): 64 s on 16 vCPUs (AMD EPYC).", "r²SCAN+rVV10 single point with band energies (14 atoms, 6×6×6 k-mesh, bands at 59 k-points, spin-polarised): 77 s on 16 vCPUs (AMD EPYC).", "r²SCAN+rVV10 single point with density of states (14 atoms, 45 k-points, 360-point k-mesh for the density of states, spin-polarised): 30 s on 16 vCPUs (AMD EPYC).", "r²SCAN+rVV10+SOC single point with density of states (14 atoms, 45 k-points, 360-point k-mesh for the density of states): 96 s on 16 vCPUs (AMD EPYC).", "Together these used 2.3 vCPU-hours."]}}